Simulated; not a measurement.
{"formula": "YInO3", "space_group": "P6_3cm", "property": "relaxed structure and ground state", "method": {"name": "r²SCAN0", "program": "dft", "in_general": "The crystal is relaxed with density functional theory in a plane-wave PAW code, using r²SCAN0, a hybrid of r²SCAN with a quarter of exact exchange, with spin. DFT starts from a learned potential's guess (PET-MAD or PET-OMat) where that lies near the starting structure, and from the starting structure too where the guess goes far. A few collinear magnetic orders are tried wherever a moment survives, and the relaxation keeps the starting symmetry unless such an order lowers it. All this is at 0 K, for perfectly ordered crystals, without zero-point energy, spin–orbit coupling, a Hubbard U or long-range dispersion forces. Here r²SCAN relaxes each crystal first and searches its magnetic orders. r²SCAN0 then relaxes it again on a coarser k-mesh, and its energy is corrected to the usual mesh by the change that r²SCAN shows between the two. In HSE06, where we tested it, that leaves an error of about 2 meV per atom in an insulator, and up to 20 in a metal. Where both functionals give a crystal no moments and a gap of over 0.15 eV, and r²SCAN shows that the coarser mesh displaces its structure, that is corrected in the same way.", "caveats": ["Here k is in the reciprocal axes of the conventional cell. r²SCAN0 is meant for wide gaps. In our tests, those that it put under 5 eV were 0.8 eV too wide on average."]}, "structure": {"cell": {"a": 6.25, "c": 12.21}, "sites": [["Y", "2a", 0, 0, 0], ["Y", "4b", "1/3", "2/3", 0.0353], ["In", "6c", 0.3334, 0, 0.2701], ["O", "2a", 0, 0, 0.3009], ["O", "4b", "1/3", "2/3", 0.2439], ["O", "6c", 0.3066, 0, 0.0995], ["O", "6c", 0.3613, 0, 0.4392]], "relaxed_in": "r²SCAN0", "starting_structure": "a measured one from the Crystallography Open Database", "before_relaxation": {"space_group": "P6_3cm", "cell": {"a": 6.26, "c": 12.249}, "sites": [["Y", "2a", 0, 0, 0], ["Y", "4b", "1/3", "2/3", 0.0312], ["In", "6c", 0.334, 0, 0.2664], ["O", "2a", 0, 0, 0.2803], ["O", "4b", "1/3", "2/3", 0.2344], ["O", "6c", 0.309, 0, 0.0966], ["O", "6c", 0.3679, 0, 0.4361]]}}, "values": {"volume_Å3_per_atom": 13.77, "density_g_per_cm3": 6.07, "formation_energy_eV_per_atom": -2.891, "band_gap_eV": 4.69, "least_direct_gap_eV": 5.01, "magnetic_order": "none"}, "measured": ["Measured at an unlisted temperature: a = 6.260 Å and c = 12.249 Å (Pistorius and Kruger, Journal of Inorganic and Nuclear Chemistry 38, 1471, 1976; COD 4031663). The relaxed volume is 0.6% smaller. In the measured cell, the relaxed fractional coordinates put every atom within 0.19 Å of its measured place."], "notes_on_the_results": {"notes": ["Relaxed YInO₃: space group P6_3cm, 30 atoms in the primitive cell, 13.77 Å³ per atom, 6.07 g/cm³", "Neighbours: Y1 and Y2 have 7 O at 2.27 to 2.55 Å. In has 5 O at 2.07 to 2.12 Å [InO₅ trigonal bipyramid]. O1 and O2 have 3 In at 2.11 to 2.12 Å and 1 Y at 2.43 to 2.55 Å. O3 and O4 have 1 In at 2.07 to 2.09 Å and 3 Y at 2.27 to 2.38 Å. The shortest Y–In distance is 3.50 Å, In–In 3.61 Å and Y–Y 3.61 Å.", "DFT ends in this structure both from the starting structure and from a learned potential's guess. Those two relaxations were in r²SCAN, from whose result r²SCAN0 went on.", "Formation energy: −2.891 eV per atom, from hcp Y (space group P6_3/mmc, antiferromagnetic in the lowest state that our search found in r²SCAN0, unlike the real metal), tetragonal In (space group I4/mmm) and O₂ molecules.", "Magnetism: no moments.", "r²SCAN had relaxed the crystal to 14.01 Å³ per atom.", "Band gap (r²SCAN0): 4.69 eV, indirect, from a point near k = (0.38, 0, 0) to Γ. The least direct gap is 5.01 eV, at Γ. On this structure r²SCAN's gap is 2.74 eV, and its least direct gap is 2.99 eV. Here k is in the reciprocal axes of the conventional cell. r²SCAN0 is meant for wide gaps. In our tests, those that it put under 5 eV were 0.8 eV too wide on average."]}, "run_times": {"this_calculation": ["r²SCAN single point, 5 runs (30 atoms): from 16 s (32 k-points, spin-polarised) to 53 s (108 k-points) on 4 vCPUs, summing to 2.2 min.", "r²SCAN relaxation, 2 runs (30 atoms, 32 k-points, 5 steps): 6 to 7 s each on 16 vCPUs (AMD EPYC).", "r²SCAN0 relaxation (30 atoms, 18 k-points, 5 steps): 58 s on 16 vCPUs (AMD EPYC).", "r²SCAN single point with band energies (30 atoms, 32 k-points, bands at 40 k-points): 17 s on 16 vCPUs (AMD EPYC).", "r²SCAN single point with band energies (30 atoms, 32 k-points, bands at 13 k-points): 17 s on 4 vCPUs (AMD EPYC).", "r²SCAN0 single point with band energies (30 atoms, 32 k-points, bands at 1 k-point): 55 s on 16 vCPUs (AMD EPYC).", "Together these used 48 vCPU-minutes."]}}